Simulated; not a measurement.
{"formula": "SiC", "space_group": "R3m", "property": "point defect", "of": {"defect": "P on C's site", "site": ["C", "3a", 0, 0, 0.25]}, "method": {"name": "DD-RSH-CAM supercell at one k-point, with the atoms held where r²SCAN left them after a search in PBEsol, and corrected for its size", "program": "VASP 6.6.1, with our DFT code for the band gap and the permittivities, and pydefect 0.10.1 for the correction", "known_error": "Seventeen donors' levels were 0.19 eV from measured ones on average, but the six deeper than 0.1 eV were 0.4 off and the worst 1.7."}, "notes": ["The exact exchange is cut off at 7.4 Å, the radius of a sphere of the supercell's volume, but the nearest images lie only 9.2 Å apart. A bond's or an ion's electrons spread over an Å or two, so they partly exchange with their own copies, which lowers the valence band, and can put a level in DD-RSH-CAM too high in the gap by perhaps 0.2 eV.", "The remaining notes are on the crystal's structure and ground state.", "The gap in r²SCAN is typically 20 to 30% too narrow, by our tests."], "caution": "Some of these results are doubtful; see the notes after them.", "values": {"stable_charges": null, "transition_levels": null}, "structure": {"cell": {"a": 3.078, "c": 68.004}, "sites": [["Si", "3a", 0, 0, 0], ["Si", "3a", 0, 0, 0.0741], ["Si", "3a", 0, 0, 0.1482], ["Si", "3a", 0, 0, 0.2223], ["Si", "3a", 0, 0, 0.2963], ["Si", "3a", 0, 0, 0.4445], ["Si", "3a", 0, 0, 0.5926], ["Si", "3a", 0, 0, 0.7037], ["Si", "3a", 0, 0, 0.8519], ["C", "3a", 0, 0, 0.0278], ["C", "3a", 0, 0, 0.1019], ["C", "3a", 0, 0, 0.1759], ["C", "3a", 0, 0, 0.25], ["C", "3a", 0, 0, 0.3241], ["C", "3a", 0, 0, 0.4723], ["C", "3a", 0, 0, 0.6205], ["C", "3a", 0, 0, 0.7316], ["C", "3a", 0, 0, 0.8797]], "relaxed_in": "r²SCAN", "starting_structure": "a measured one from the Crystallography Open Database"}, "ground_state": {"method": "r²SCAN", "program": "our DFT code", "energy_above_hull_meV_per_atom": 0, "magnetic_order": "none"}, "notes_on_the_results": {"notes": ["Charges from +1 to −1 were calculated, in a supercell of 162 atoms whose images lie 9.2 Å apart. There, at one mean-value k-point, away from Γ, VASP relaxed twelve defect structures with PBEsol, and then, with r²SCAN, the best at each charge that the defect held. A relaxation stops, often at its first step in the second functional, once it is predicted to gain under 4 meV more in the first or 8 meV in the second, and that gain is counted. One that runs out of steps may have up to 50 meV left. The size correction (after Kumagai and Oba) uses a static permittivity of 9.8 to 10.3 by axis. Of three sites it is on the one that is lowest at a charge of +1, by 0.04 and 0.08 eV in PBEsol. Its other charges were started only there, and on another site its levels may differ. Of the nine sites that C has, only three were calculated.", "VASP then ran DD-RSH-CAM on two of the defect's structures and on the perfect cell, with the atoms held. Those are the states that were stable in r²SCAN or might become so, and the hybrid hasn't tested any other charge. The valence-band top is the perfect cell's highest level, moved by r²SCAN's step from its k-point to the true top, and the gap of 3.1 eV is DD-RSH-CAM's by our DFT code. DD-RSH-CAM's share of exact exchange falls from 100% at short range to 15% at long range, which is the inverse of the crystal's electronic permittivity, and is half way between at 0.3 Å.", "Its levels in DD-RSH-CAM aren't settled, since the exact exchange reaches too far for a supercell of this shape.", "Counting from the valence-band top, the study from r²SCAN's energies, in HSE06's gap of 2.9 eV, has (+1/0) shallow, about 0.055 eV from the conduction-band bottom by a hydrogen-like model.", "These further numbers aren't settled. By DD-RSH-CAM's own states, at +1 and 0, the charge is +1 throughout the gap."]}, "run_times": {"this_property": ["Our DFT code, r²SCAN DFPT permittivity and Born charges with their ground state (18 atoms, 64 k-points, further k-points of its own for the field's response): 14 s on 16 vCPUs (AMD EPYC).", "Our DFT code, RPA@r²SCAN dielectric matrix at one q-point with its ground state (18 atoms, 16 k-points, 776 empty bands, 150 eV screening cutoff): 15 s on 16 vCPUs (AMD EPYC).", "Our DFT code, DD-RSH-CAM single point (18 atoms, 64 k-points): 27 s on 16 vCPUs (Intel Xeon 6975P-C).", "Our DFT code, DD-RSH-CAM's screened stand-in single point with band energies (18 atoms, 64 k-points, bands at 2 k-points): 57 s on 16 vCPUs (Intel Xeon).", "Our DFT code, r²SCAN single point (18 atoms, 64 k-points): 4 s on 4 vCPUs (Intel Xeon 6975P-C).", "Our DFT code, HSE06 single point with band energies (18 atoms, 64 k-points, bands at 2 k-points): 58 s on 16 vCPUs (Intel Xeon).", "Our DFT code, r²SCAN single point with band energies (18 atoms, 100 k-points, bands at 4 k-points): 8 s on 4 vCPUs (AMD EPYC).", "Our DFT code, r²SCAN DFPT Γ-point phonons, permittivity and Born charges with their ground state (18 atoms, 64 k-points, further k-points of its own for the field's response): 91 s on 4 vCPUs (Intel Xeon 6975P-C).", "pydefect, finite-size charge corrections, 12 runs: 2 to 5 s each on 4 vCPUs (AMD EPYC), summing to 42 s.", "Its runs, timed or not, include those on the perfect crystal, and the semilocal search for the defect's structures."]}}